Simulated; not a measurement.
{"subject": "Diffusion of one Ir adatom at a B step (with a triangular microfacet) of Ag(111)", "series": ["Adatoms at a B step (with a triangular microfacet) of Ag(111), in which the adatom changes", "Ir adatoms at a B step (with a triangular microfacet) of metals' close-packed faces, in which the substrate's metal changes"], "substrate": "The cell has Ag₉₆ and one adatom, in 11.53 × 13.52 Å at 90°, and is 25.5 Å high. It was cut from the fcc crystal (a = 4.077 Å in r²SCAN+rVV10), with close-packed rows along x, and its lowest 48 atoms are held. The slab is the vicinal (3 3 2) face, whose straight steps have no kinks and lie only five or six rows apart. The clean slab was relaxed in each semilocal method, also from one random shake, which found nothing lower by over 0.02 eV. No other reconstruction was tried, whatever the real face does.", "method": {"r²SCAN+rVV10": "Plane-wave PAW in the DFT code, with a cutoff of 570 eV (the middle of a smooth one), 3 × 3 k-points centred on Γ, Gaussian smearing of 0.15 eV extrapolated to zero, and a dipole correction. Spin is collinear, with a free moment. Each site and saddle is converged to 0.03 eV/Å on DFT's own forces, and each saddle's DFT curvature along its path is negative or nearly zero, unless a doubt says otherwise. Forces had an SCF tolerance of 1e-6 eV an atom, which is looser than the default. Each energy had the default, and the program's search for lower electronic states.", "PBEsol": "Converged in the same way at its own lattice constant (-0.6%), with a cutoff of 420 eV. r²SCAN+rVV10's points didn't give its barriers, so it had a search of its own, from those paths.", "RPBE": "Converged in the same way at its own lattice constant (+3.3%), with a cutoff of 420 eV. r²SCAN+rVV10's points didn't give its barriers, so it had a search of its own, from those paths.", "search": "The learned potential PET-MAD-S v1.6.0 and then PET-OMat-S v1.0.0, corrected to this case's 39 r²SCAN+rVV10 points, proposed the structures. From 18 unlike places it found 7 sites and traced 4 paths between sites, and 2 exchanges with one surface atom, of which DFT followed the lowest if it came within about 0.6 eV of the hops. Every energy here is DFT's, but which sites a saddle joins, and the stability of each point in other directions, rest on that corrected potential.", "left_out": "The energies have no zero-point or thermal part, and no spin–orbit coupling. The cell is neutral, and the surface has no defects but those named."}, "known_errors": ["Against 5 measured barriers along steps, r²SCAN+rVV10's median error is 35% (0.27 eV), and against 10 measured Ehrlich–Schwoebel barriers it is 0.15 eV (120% of their mean size), with 0.68 eV the worst. PBEsol's are 39% and 136%, and RPBE's 30% and 98%. Always guessing the median measured value would err by 18% and 0.05 eV (44%), so both miss our marks. It was noticed afterwards that one measured descent probably counts from a trap at the step's brink. Counted so, r²SCAN+rVV10's median error falls to 0.10 eV (85%), which still misses. Real steps have kinks, at which descent can be easier. On flat faces, mostly of metals, r²SCAN+rVV10's barriers have a median error of 26% against 87 measurements, which misses our mark of 20%.", "Against 26 measured adsorption energies of metal atoms, nearly all on metals, r²SCAN+rVV10's median error is 26% (0.53 eV; always guessing the measured median gives 15%), and it binds too strongly in 21. That misses our mark of 10%.", "A harder search from other starts, begun on another potential, was made for 7 random cases of this sort (1 slower one had not ended, and may do worse). It changed none of 27 barriers by over 0.03 eV, and 1 more had a value in only one of the searches. Rearranged structures are only met by chance, and it met one over 0.1 eV below the usual search's lowest in none of those cases.", "In 4 random cases at steps, one more layer with a finer k-mesh and more vacuum changed barriers by a mean of 0.02 eV (4% of their mean size) and at most 0.05 eV, and adsorption energies by a mean of 0.01 eV (1% or less of their mean size) and at most 0.01 eV. It changed one case's Ehrlich–Schwoebel barriers by more, from +0.09 to -0.06 eV by a hop, and from -0.07 to -0.16 by exchange. Wider terraces weren't tried. "], "meanings": "An adsorption energy is from the clean slab and the free atom, and is negative where the atom binds. The terrace's hop runs along the step, between the first and second rows behind the edge's own. A barrier for descending counts from the lowest site at the brink, or from the terrace's if the brink has none. An Ehrlich–Schwoebel barrier is the descent's saddle less that of the terrace's hop. In an exchange the adatom takes the place of an atom of the edge, and pushes it out to the step's foot. Exchange on the terrace and along the foot isn't covered, though on some (100) faces it is the terrace's easier move. Here the descents count from the brink in r²SCAN+rVV10, but from the terrace in PBEsol and RPBE, so those barriers aren't like for like.", "doubts": ["Some of these results are doubtful; see the notes after them."], "energies_eV": {"barrier for hopping on the terrace": {"r²SCAN+rVV10": 0.022}, "barrier for hopping along the step's foot": {"r²SCAN+rVV10": 0.545, "PBEsol": 0.586, "RPBE": 0.473}, "barrier for descending by a hop": {"r²SCAN+rVV10": 0.642, "PBEsol": 0.952, "RPBE": 0.63}, "Ehrlich–Schwoebel barrier, by a hop": {"r²SCAN+rVV10": 0.605, "PBEsol": 0.85, "RPBE": 0.537}, "barrier for descending by exchange": {"r²SCAN+rVV10": 0.0, "RPBE": 0.058}, "Ehrlich–Schwoebel barrier, by exchange": {"r²SCAN+rVV10": -0.037, "RPBE": -0.035}, "energy at the step's foot, from the terrace": {"r²SCAN+rVV10": -1.067}, "adsorption energy at the step's foot": {"r²SCAN+rVV10": -4.444, "PBEsol": -5.193, "RPBE": -3.624}, "adsorption energy in the rearranged structure": {"r²SCAN+rVV10": -5.565}}, "not_found": ["The barrier for descending by exchange isn't given in PBEsol. Its saddle lies 0.08 eV above the lowest site, but it begins at another site, and in PBEsol the lowest way to there that was traced takes about 0.10 eV."], "agreement_between_methods": ["The barrier for hopping along the step's foot spans 0.113 eV among these 3 methods, or 21% of their mean size.", "The adsorption energy at the step's foot spans 1.569 eV among these 3 methods, or 35% of their mean size.", "Of descent by a hop and descent by exchange, descent by exchange is lower in r²SCAN+rVV10 and RPBE.", "They agree on the sign of each energy that more than one of them gives."], "rates_per_second": {"about": "At 25, 100, 250 and 400 °C, for crossing one copy of that saddle from the site that its barrier counts from, by transition-state theory with no tunnelling or recrossing. Every method takes r²SCAN+rVV10's prefactors, which treat the adatom alone, on a held slab, as a quantum harmonic oscillator. The prefactors haven't been checked against measurements, and an error of 0.1 eV in a barrier changes a rate 49-fold at 25 °C and 5.6-fold at 400 °C.", "hopping on the terrace": {"prefactor": "1.2e12, 1.2e12, 1.2e12, 1.2e12 (from vibrations of 1.1, 2.7 and 3.4 THz at the site, and 2.5 and 3.4 THz across the saddle)", "note": "The barrier is under 3 kT from 25 °C in r²SCAN+rVV10, and from 100 °C in RPBE, and from 250 °C in PBEsol. The motion is then no longer by separate hops, and the rate is only a scale.", "r²SCAN+rVV10": "5.1e11, 6.1e11, 7.4e11, 8.2e11", "PBEsol": "2.3e10, 5.0e10, 1.3e11, 2.1e11", "RPBE": "3.2e10, 6.7e10, 1.5e11, 2.4e11", "fastest_over_slowest": "23, 12, 5.9, 4"}, "hopping along the step's foot": {"prefactor": "1.9e12, 1.9e12, 1.9e12, 1.9e12 (from vibrations of 2.1, 3.1 and 3.3 THz at the site, and 3.1 and 3.8 THz across the saddle)", "r²SCAN+rVV10": "1.2e3, 8.3e4, 1.1e7, 1.6e8", "PBEsol": "2.4e2, 2.3e4, 4.3e6, 7.8e7", "RPBE": "1.9e4, 7.8e5, 5.3e7, 5.4e8", "fastest_over_slowest": "81, 34, 12, 7"}, "descending by a hop": {"prefactor": "1.9e12, 1.9e12, 1.9e12, 1.9e12 (from vibrations of 1.8, 2.2 and 3.5 THz at the site, and 2.3 and 3.1 THz across the saddle)", "r²SCAN+rVV10": "2.7e1, 4.0e3, 1.2e6, 2.9e7", "PBEsol": "1.5e-4, 2.6e-1, 1.3e3, 1.4e5", "RPBE": "4.2e1, 5.9e3, 1.6e6, 3.6e7", "fastest_over_slowest": "2.8e5, 2.2e4, 1.3e3, 2.6e2"}, "descending by exchange": {"prefactor": "1.2e12, 1.2e12, 1.2e12, 1.2e12 (assumed to be that for hopping on the terrace, so these rates may be tenfold off or more)", "note": "The barrier is under 3 kT from 25 °C in r²SCAN+rVV10 and RPBE. The motion is then no longer by separate hops, and the rate is only a scale.", "r²SCAN+rVV10": "1.2e12, 1.2e12, 1.2e12, 1.2e12", "RPBE": "1.3e11, 2.0e11, 3.3e11, 4.4e11", "fastest_over_slowest": "9.6, 6.1, 3.6, 2.7"}}, "sites_and_saddles_in_r²SCAN+rVV10": {"terrace site": {"nearest_neighbours_A": "2 Ag at 2.57, 1 Ag at 2.84, 1 Ag at 2.90", "distance_beyond_the_edge's_row_A": -4.9, "height_over_the_edge's_row_A": 1.95, "most_displaced_atom_of_the_slab": "Ag, by 0.27 Å", "adatom's_Bader_charge_e": -0.29, "adatom's_Hirshfeld_moment_muB": 1.49, "cell's_moment_muB": 1.35, "change_in_the_work_function_eV": 0.03, "atoms_around_the_adatom_A": "Ir 0.00 0.00 0.00; Ag 1.64 0.31 -1.95; Ag -1.64 0.31 -1.95; Ag 0.00 2.56 -1.21; Ag 0.00 -2.05 -2.05; Ag 2.91 2.74 -1.40; Ag -2.91 2.74 -1.40; Ag -2.91 -2.17 -2.27; Ag 2.91 -2.17 -2.27; Ag 0.00 1.53 -3.99"}, "saddle on the terrace": {"energy_over_the_terrace_site_eV": 0.022, "nearest_neighbours_A": "2 Ag at 2.58, 1 Ag at 2.69", "distance_beyond_the_edge's_row_A": -3.9, "height_over_the_edge's_row_A": 1.97, "most_displaced_atom_of_the_slab": "Ag, by 0.21 Å", "adatom's_Bader_charge_e": -0.27, "adatom's_Hirshfeld_moment_muB": 1.6, "cell's_moment_muB": 1.5, "change_in_the_work_function_eV": 0.02, "adatom's_rough_share_of_the_motion_along_the_path": 0.59, "atoms_around_the_adatom_A": "Ir 0.00 0.00 0.00; Ag -1.23 -0.78 -2.13; Ag 0.40 1.95 -1.65; Ag 1.75 -0.67 -1.94; Ag -2.45 1.69 -1.48; Ag 0.31 -3.13 -2.44; Ag 3.23 1.78 -1.58"}, "site at the brink": {"energy_over_the_terrace_site_eV": -0.015, "nearest_neighbours_A": "1 Ag at 2.60, 1 Ag at 2.63, 1 Ag at 2.64", "distance_beyond_the_edge's_row_A": -0.83, "height_over_the_edge's_row_A": 1.97, "most_displaced_atom_of_the_slab": "Ag, by 0.12 Å", "adatom's_Bader_charge_e": -0.27, "adatom's_Hirshfeld_moment_muB": 1.59, "cell's_moment_muB": 1.52, "change_in_the_work_function_eV": 0.08, "atoms_around_the_adatom_A": "Ir 0.00 0.00 0.00; Ag -0.02 -1.36 -2.21; Ag 1.49 1.24 -1.78; Ag -1.51 1.23 -1.77; Ag 2.83 -1.26 -2.09; Ag -2.88 -1.26 -2.10"}, "saddle of the descent by a hop": {"energy_over_the_terrace_site_eV": 0.627, "nearest_neighbours_A": "2 Ag at 2.59", "distance_beyond_the_edge's_row_A": 1.1, "height_over_the_edge's_row_A": 1.78, "most_displaced_atom_of_the_slab": "Ag, by 0.10 Å", "adatom's_Bader_charge_e": -0.21, "adatom's_Hirshfeld_moment_muB": 1.94, "cell's_moment_muB": 1.83, "change_in_the_work_function_eV": 0.12, "adatom's_rough_share_of_the_motion_along_the_path": 0.95, "atoms_around_the_adatom_A": "Ir 0.00 0.00 0.00; Ag -1.54 -0.77 -1.93; Ag 1.54 -0.77 -1.93; Ag 0.00 -3.17 -2.29; Ag 0.00 0.58 -3.94; Ag -4.35 -0.78 -1.95; Ag 4.35 -0.78 -1.95; Ag -1.44 3.02 -3.55; Ag 1.44 3.02 -3.55"}, "saddle of the descent by exchange": {"energy_over_the_terrace_site_eV": -0.015, "nearest_neighbours_A": "1 Ag at 2.59, 1 Ag at 2.62, 1 Ag at 2.65", "distance_beyond_the_edge's_row_A": -0.84, "height_over_the_edge's_row_A": 1.96, "most_displaced_atom_of_the_slab": "Ag, by 0.14 Å", "adatom's_Bader_charge_e": -0.27, "adatom's_Hirshfeld_moment_muB": 1.58, "cell's_moment_muB": 1.52, "change_in_the_work_function_eV": 0.08, "adatom's_rough_share_of_the_motion_along_the_path": 0.57, "atoms_around_the_adatom_A": "Ir 0.00 0.00 0.00; Ag 0.12 -1.35 -2.21; Ag -1.42 1.29 -1.79; Ag 1.58 1.21 -1.75; Ag -2.73 -1.23 -2.07; Ag 2.98 -1.25 -2.10"}, "site at the step's foot": {"energy_over_the_terrace_site_eV": -1.067, "nearest_neighbours_A": "1 Ag at 2.61, 4 Ag at 2.70", "distance_beyond_the_edge's_row_A": 2.32, "height_over_the_edge's_row_A": -0.23, "most_displaced_atom_of_the_slab": "Ag, by 0.23 Å", "adatom's_Bader_charge_e": -0.37, "adatom's_Hirshfeld_moment_muB": 1.03, "cell's_moment_muB": 1.09, "change_in_the_work_function_eV": 0.1, "atoms_around_the_adatom_A": "Ir 0.00 0.00 0.00; Ag 0.00 -1.05 -2.39; Ag 1.46 1.47 -1.73; Ag -1.46 1.47 -1.73; Ag 1.45 -2.28 -0.14; Ag -1.45 -2.28 -0.14; Ag 2.88 -0.95 -2.18; Ag -2.88 -0.95 -2.18; Ag 0.00 3.90 -1.35"}, "saddle along the step's foot": {"energy_over_the_terrace_site_eV": -0.522, "nearest_neighbours_A": "1 Ag at 2.56, 1 Ag at 2.58, 2 Ag at 2.72", "distance_beyond_the_edge's_row_A": 2.21, "height_over_the_edge's_row_A": -0.24, "most_displaced_atom_of_the_slab": "Ag, by 0.36 Å", "adatom's_Bader_charge_e": -0.36, "adatom's_Hirshfeld_moment_muB": 1.1, "cell's_moment_muB": 1.09, "change_in_the_work_function_eV": 0.09, "adatom's_rough_share_of_the_motion_along_the_path": 0.74, "atoms_around_the_adatom_A": "Ir 0.00 0.00 0.00; Ag 0.00 -2.56 -0.02; Ag 0.00 1.74 -1.90; Ag -1.42 -0.85 -2.15; Ag 1.42 -0.85 -2.15; Ag 2.81 -2.16 -0.10; Ag -2.81 -2.17 -0.10; Ag -2.85 1.56 -1.69; Ag 2.86 1.56 -1.69"}, "rearranged structure": {"energy_over_the_terrace_site_eV": -2.189, "nearest_neighbours_A": "1 Ag at 2.72, 1 Ag at 2.75, 1 Ag at 2.76, 1 Ag at 2.78, 2 Ag at 2.80, 1 Ag at 2.81, 1 Ag at 2.83, 1 Ag at 2.84", "distance_beyond_the_edge's_row_A": -2.44, "height_over_the_edge's_row_A": -0.13, "most_displaced_atom_of_the_slab": "Ag, by 2.80 Å, with its neighbours 1 Ag at 2.79, 1 Ir at 2.80, 2 Ag at 2.82, 1 Ag at 2.83, 1 Ag at 2.86, 1 Ag at 2.89, 1 Ag at 2.94 Å", "adatom's_Bader_charge_e": -0.44, "adatom's_Hirshfeld_moment_muB": 0.0, "change_in_the_work_function_eV": 0.04, "atoms_around_the_adatom_A": "Ir 0.00 0.00 0.00; Ag 0.01 -1.25 -2.42; Ag -1.43 1.24 -2.00; Ag 1.44 1.25 -2.00; Ag 1.42 2.32 0.57; Ag -1.41 2.34 0.60; Ag -1.40 -2.42 -0.20; Ag 1.41 -2.42 -0.20; Ag -2.82 -0.04 0.22; Ag 2.83 -0.04 0.22; Ag -2.88 -1.24 -2.38; Ag 2.89 -1.24 -2.38; Ag 0.01 3.77 -1.44"}}, "clean_surface": {"work_function_eV": {"r²SCAN+rVV10": 4.37, "PBEsol": 4.46, "RPBE": 4.12}}, "free_atom": {"moment_muB": {"r²SCAN+rVV10": 3.0, "PBEsol": 3.0, "RPBE": 3.0}}, "notes_on_the_results": {"doubts": ["So any barriers are those of a metastable adatom, and the barrier to that structure, which wasn't calculated, may be lower.", "The methods give the adatom unlike spins at its lowest site, with 1.0 μB in r²SCAN+rVV10, 0.0 μB in PBEsol and 0.3 μB in RPBE."]}, "run_times": ["r²SCAN+rVV10 relaxation of a bulk metal in the DFT code (1 atoms): 8 s on 8 vCPUs (AMD EPYC).", "r²SCAN+rVV10 relaxation of a clean slab (96 atoms): 615 s on 16 vCPUs (AMD EPYC).", "search for sites and paths on the learned potential PET-MAD-S v1.6.0 (97 atoms): 514 s on 8 vCPUs (AMD EPYC).", "r²SCAN+rVV10 single points that steer the search in the DFT code, 9 runs (97 atoms): 21 to 72 s each on one H100.", "search for sites and paths on the learned potential PET-OMat-S v1.0.0, corrected to the DFT points so far, 13 runs (97 atoms): 123 to 496 s each on 8 vCPUs (AMD EPYC, Intel Xeon).", "r²SCAN+rVV10 points that settle a minimum, and its search for lower states, in the DFT code, 7 runs (97 atoms): 55 to 138 s each on one H100.", "r²SCAN+rVV10 points that settle a saddle, and its search for lower states, in the DFT code, 6 runs (97 atoms): 106 to 152 s each on one H100.", "r²SCAN+rVV10 single point of a clean slab, with the search for lower states, in the DFT code (96 atoms): 45 s on one H100.", "r²SCAN+rVV10 states of a free atom in the DFT code (1 atoms): 242 s on 8 vCPUs (AMD EPYC).", "r²SCAN+rVV10 single points for the adatom's vibrations in the DFT code, 6 runs (97 atoms): 99 to 154 s each on one H100.", "PBEsol relaxation of a bulk metal in the DFT code (1 atoms): 8 s on 8 vCPUs (AMD EPYC).", "PBEsol relaxation of a clean slab, 2 runs (96 atoms): 49 to 337 s each on 16 vCPUs (AMD EPYC).", "PBEsol single point of a clean slab, with the search for lower states, in the DFT code (96 atoms): 371 s on 16 vCPUs (AMD EPYC).", "PBEsol states of a free atom in the DFT code (1 atoms): 30 s on 8 vCPUs (AMD EPYC).", "PBEsol points that settle a minimum, and its search for lower states, in the DFT code, 5 runs (97 atoms): 37 to 100 s each on one H100.", "PBEsol points that settle a saddle, and its search for lower states, in the DFT code, 6 runs (97 atoms): 46 to 60 s each on one H100.", "PBEsol single points that steer the search in the DFT code, 4 runs (97 atoms): 13 to 24 s each on one H100.", "RPBE relaxation of a bulk metal in the DFT code (1 atoms): 8 s on 8 vCPUs (AMD EPYC).", "RPBE relaxation of a clean slab, 2 runs (96 atoms): 40 to 499 s each on 16 vCPUs (AMD EPYC).", "RPBE single point of a clean slab, with the search for lower states, in the DFT code (96 atoms): 484 s on 16 vCPUs (AMD EPYC).", "RPBE states of a free atom in the DFT code (1 atoms): 49 s on 8 vCPUs (AMD EPYC).", "RPBE points that settle a minimum, and its search for lower states, in the DFT code, 5 runs (97 atoms): 32 to 81 s each on one H100.", "RPBE points that settle a saddle, and its search for lower states, in the DFT code, 6 runs (97 atoms): 44 to 73 s each on one H100.", "RPBE single points that steer the search in the DFT code, 3 runs (97 atoms): 18 to 22 s each on one H100."]}